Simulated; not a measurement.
{"formula": "SrCaSe2", "space_group": "P4/nmm", "property": "point defect", "of": {"defect": "Sr vacancy"}, "method": {"name": "HSE06 supercell at one k-point, with the atoms held where r²SCAN+rVV10 left them after a search in PBEsol, and corrected for its size", "program": "VASP 6.6.1, with our DFT code for the band gap and the permittivities, and pydefect 0.10.1 for the correction", "known_error": "This sort of defect wasn't checked systematically, but donors' levels deeper than 0.1 eV were 0.3 eV from measured ones on average, and anion vacancies' 0.5 eV; it binds localised holes less deeply than our study in r²SCAN, by up to 2 eV in the widest gaps."}, "notes": ["Charges from +4 to −2 were calculated, in a supercell of 48 atoms whose images lie 9.6 Å apart. There, at one mean-value k-point, away from Γ, VASP relaxed 55 defect structures with PBEsol, and then, with r²SCAN+rVV10, the best at each charge that the defect held. A relaxation stops, often at its first step in the second functional, once it is predicted to gain under 4 meV more in the first or 8 meV in the second, and that gain is counted. One that runs out of steps may have up to 50 meV left. The size correction (after Kumagai and Oba) uses a static permittivity of 10.7 to 11.3 by axis.", "At a charge of 0 or above, the vacancy's holes can bond the anions around it in many ways. So further starting structures brought those anions together, or moved one towards the empty site. The most promising new structures, if any, were also relaxed in r²SCAN+rVV10, and count where it finds them clearly lower. A still lower one isn't ruled out.", "The remaining notes are on the crystal's structure and ground state.", "The gap in r²SCAN+rVV10 is typically 20 to 30% too narrow, by our tests."], "caution": "Some of these results are doubtful; see the notes after them.", "structure": {"origin_choice": 2, "cell": {"a": 4.31, "c": 12.135}, "sites": [["Sr", "2c", 0.25, 0.25, 0.1284], ["Ca", "2c", 0.25, 0.25, 0.6216], ["Se", "2c", 0.25, 0.25, 0.3809], ["Se", "2c", 0.25, 0.25, 0.8688]], "relaxed_in": "r²SCAN+rVV10", "starting_structure": "a calculated one from the Open Quantum Materials Database"}, "values": {"host_band_gap_eV": 2.99, "stable_charges": [2, -1, -2], "transition_levels": [{"charges": "+2/-1", "above_valence_band_eV": 0.63, "below_conduction_band_eV": 2.36}, {"charges": "-1/-2", "above_valence_band_eV": 0.65, "below_conduction_band_eV": 2.34}]}, "ground_state": {"method": "r²SCAN+rVV10", "program": "our DFT code", "energy_above_hull_meV_per_atom": 20, "magnetic_order": "none"}, "notes_on_the_results": {"notes": ["VASP then ran HSE06 on seven of the defect's structures and on the perfect cell, with the atoms held. Those are the states that were stable in r²SCAN or might become so, and the hybrid hasn't tested any other charge. The valence-band top is the perfect cell's highest level, moved by r²SCAN's step from its k-point to the true top, and the gap of 3.0 eV is HSE06's by our DFT code.", "As the Fermi level rises through the gap, the defect's charge goes from +2 to −1, then −2. (+2/−1) lies 0.63 eV above the valence-band top and 2.36 eV below the conduction-band bottom. It takes more than one electron at once (negative U), and there the charge +1 lies 0.32 eV higher and 0 lies 0.14 eV higher. (−1/−2) lies 0.65 eV above the valence-band top and 2.34 eV below the conduction-band bottom.", "Counting from the valence-band top, the study from r²SCAN+rVV10's energies, in the same gap, has (+2/−1) unsettled at 0.38 eV; (−1/−2) at 1.00 eV. That study's energy at a charge of −1 isn't plain r²SCAN's, whose self-interaction tends to spread a carrier. The trapped hole's energy is taken from its orbital, as calculated in the same structure without that carrier. Not all of that study's levels are settled.", "At a charge of −2, its 6 nearest Se (at first 3.05 to 3.15 Å away) move about 0.1 Å outwards. At a charge of −1, with one unpaired electron and 81% of the atoms' spin on four Se, its 6 nearest Se (at first 3.05 to 3.15 Å away) move about 0.05 Å outwards. At a charge of +2, one Se atom nearby moves 2.7 Å, into the empty site, and then has 4 Se at 2.56 to 3.06 Å.", "With self-interaction taken out, the study in r²SCAN traps a hole 1.00 eV from the valence-band top, at a charge of −1. Methods can differ by half an eV or more on such a carrier, even on one structure.", "At a charge of +2 it has in effect become Se on Sr's site beside a vacancy of Se. No barrier to that change was calculated, so a plain vacancy may persist, with other levels. Only the nearest neighbours are listed, so longer bonds may be left out.", "HSE06 often makes so wide a gap too narrow, by a few tenths of an eV or, in the widest, by over 2 eV, so levels may lie further from one edge or both than is given, and one just inside the true gap may be missed.", "The remaining notes are on the crystal's structure and ground state.", "Another structure of this formula, one from Alexandria in space group R-3m, lies 10 meV per atom below the crystal."]}, "run_times": {"this_property": ["Our DFT code, r²SCAN single point, 2 runs (8 atoms): 6 s (50 k-points) and 8 s (243 k-points) on 4 vCPUs (AMD EPYC).", "Our DFT code, r²SCAN single point with band energies, 4 runs (8 atoms): from 6 s (50 k-points, bands at 5 k-points) to 13 s (50 k-points, bands at 40 k-points) on 4 vCPUs (AMD EPYC), summing to 35 s.", "Our DFT code, HSE06 single point with band energies (8 atoms, 50 k-points, bands at 2 k-points): 43 s on 16 vCPUs (AMD EPYC).", "Our DFT code, r²SCAN DFPT Γ-point phonons, permittivity and Born charges with their ground state (8 atoms, 100 k-points, further k-points of its own for the field's response): 31 s on 16 vCPUs (AMD EPYC).", "pydefect, finite-size charge corrections, 65 runs: 2 to 4 s each on 4 vCPUs (AMD EPYC), summing to 2.7 min.", "Its runs, timed or not, include those on the perfect crystal, and the semilocal search for the defect's structures."]}}